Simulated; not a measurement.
{"formula": "Hf2ZrFe", "space_group": "Cmcm", "property": "altermagnetism and spin splitting", "method": {"name": "r²SCAN", "program": "dft", "known_error": "Its classing of a given order agreed with a second analysis for all 137 antiferromagnets in our tests, so it is as sure as the calculated order and structure."}, "notes": ["The values leave out spin–orbit coupling.", "The remaining notes are on the crystal's structure and ground state.", "r²SCAN puts the magnetic metals Cr, Fe and Co too low in energy beside many of their compounds, so one that has been made can seem unstable, most of all where that element is among its competing phases.", "r²SCAN can give a metal moments that are too large, or that the real one lacks, and can choose the wrong order."], "caution": "The crystal's structure or ground state is in some doubt; see the notes after the results.", "structure": {"cell": {"a": 3.307, "b": 11.078, "c": 8.589}, "sites": [["Hf", "8f", 0, 0.1385, 0.06], ["Zr", "4c", 0, 0.4362, 0.25], ["Fe", "4c", 0, 0.7433, 0.25]], "relaxed_in": "r²SCAN", "starting_structure": "a calculated one from the Alexandria database"}, "values": {"is_altermagnet": false, "largest_spin_moment_within_a_sphere_μB": 1.64}, "ground_state": {"method": "r²SCAN", "program": "dft", "energy_above_hull_meV_per_atom": 92, "magnetic_order": "antiferromagnetic", "kind_of_order_is_decided_in_this_method": false}, "notes_on_the_results": {"notes": ["In the calculated order, spins are parallel out to 3.31 Å, and opposed in all of the Fe–Fe pairs at 4.60 Å and in all at 5.78 Å. The real crystal's pattern can be another.", "It isn't an altermagnet, since a translation takes one spin's atoms to the other's, which makes the two spins' bands the same at every k-point. None of the orders that were searched is one.", "The remaining notes are on the crystal's structure and ground state.", "The magnetic order is undecided, since the lowest states are too close to rank with confidence."]}}